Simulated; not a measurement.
{"series": "Knocking O off bare α-quartz SiO₂(0001), closed by siloxane bridges, from atom 77", "what_changes": "the kick's angle from the normal, at one azimuth", "about": "These values are gathered from the members' own records, and the series may have further members that aren't given here. A pair of members is compared in the methods that have both. The methods disagree on it if two put it in opposite orders, each by more than any stated margin, and it's otherwise too close to tell if one is within that margin. Signs are counted likewise. A percentage is null where the mean size is within the margin. Agreement between methods doesn't show that they're right.", "quantities": [{"quantity": "the least kick that takes it off, in eV", "methods_and_checks": ["Molecular dynamics in r²SCAN in VASP, on few k-points, with each threshold found to within 3%. Where surfaces are compared, each has one site, chosen for its few bonds to the host, and beside a foreign atom if any is. It needn't be the easiest site. A group's atoms all get the same velocity, and the threshold for a recoil of just one of them could be quite different. A sample was searched again in other functionals. Three thresholds in r²SCAN were checked against electron-beam damage. A threshold's largest part is the energy to free an atom, which was checked by 24 elements' cohesive energies, without zero-point or spin–orbit terms. In r²SCAN those are a mean of 0.36 eV (6%) off, and the differences between elements 0.51 eV (25%), of which 94% have the right sign. The three thresholds meet the marks that were set beforehand, and those differences miss theirs, of 20%. Neither check has a surface of this sort, so it's unchecked."], "members": [{"member": "0°", "r²SCAN": 10.2}, {"member": "25°", "r²SCAN": 11.0}, {"member": "50°", "r²SCAN": 11.8}]}, {"quantity": "the frozen removal energy, in eV", "methods_and_checks": ["In VASP, on few k-points. The energy to take the kicked atoms far away with every atom frozen, theirs and the slab's, as single points on the r²SCAN structure. The slab and the free atoms are each neutral, and each the lowest that a few starting spins led to. The other methods start from r²SCAN's electronic states, and only rVV10 has long-range dispersion. Nothing relaxes, so it's more than a desorption energy. It can't be measured."], "members": [{"member": "0°", "r²SCAN": 9.03, "r²SCAN+rVV10": 9.1, "PBEsol": 9.23, "RPBE": 8.29, "HSE06": 8.78}, {"member": "25°", "r²SCAN": 9.03, "r²SCAN+rVV10": 9.1, "PBEsol": 9.23, "RPBE": 8.29, "HSE06": 8.78}, {"member": "50°", "r²SCAN": 9.03, "r²SCAN+rVV10": 9.1, "PBEsol": 9.23, "RPBE": 8.29, "HSE06": 8.78}], "agreement": {"margin": 0.1, "all methods": {"on_each_member's_sign": {"agree": 3, "disagree": 0}, "on_each_pair's_order": {"agree": 0, "disagree": 0, "too_close_to_tell": 3}}, "r²SCAN+rVV10 against r²SCAN": {"on_each_member's_sign": {"agree": 3, "disagree": 0}, "on_each_pair's_order": {"agree": 0, "disagree": 0, "too_close_to_tell": 3}, "mean_difference": 0.07, "mean_absolute_difference_as_percent_of_the_mean_size": 0.8, "mean_absolute_difference_in_changes_between_members_as_percent_of_their_mean_size": null}, "PBEsol against r²SCAN": {"on_each_member's_sign": {"agree": 3, "disagree": 0}, "on_each_pair's_order": {"agree": 0, "disagree": 0, "too_close_to_tell": 3}, "mean_difference": 0.2, "mean_absolute_difference_as_percent_of_the_mean_size": 2.2, "mean_absolute_difference_in_changes_between_members_as_percent_of_their_mean_size": null}, "RPBE against r²SCAN": {"on_each_member's_sign": {"agree": 3, "disagree": 0}, "on_each_pair's_order": {"agree": 0, "disagree": 0, "too_close_to_tell": 3}, "mean_difference": -0.74, "mean_absolute_difference_as_percent_of_the_mean_size": 8.2, "mean_absolute_difference_in_changes_between_members_as_percent_of_their_mean_size": null}, "HSE06 against r²SCAN": {"on_each_member's_sign": {"agree": 3, "disagree": 0}, "on_each_pair's_order": {"agree": 0, "disagree": 0, "too_close_to_tell": 3}, "mean_difference": -0.25, "mean_absolute_difference_as_percent_of_the_mean_size": 2.8, "mean_absolute_difference_in_changes_between_members_as_percent_of_their_mean_size": null}}}]}